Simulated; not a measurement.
{"formula": "TaV4Fe5", "space_group": "P4/mmm", "property": "Bader charges", "method": {"name": "r²SCAN, with Bader's analysis of the density", "program": "our DFT code", "known_error": "In our tests on over 100 crystals, our DFT code's and VASP's mean charges of an element differed by 0.01 e in the median, and by about 0.3 e at most, in perchlorates, where our DFT code's match a calculation with all the electrons."}, "notes": ["A Bader charge is not an oxidation state: in a salt it's usually smaller, and in an alloy it also counts how the atoms share the space.", "Our own script averages the atoms' charges, and gives any maximum of the density on a bond between two like atoms of a non-metal or metalloid to those atoms.", "Electrons between the atoms, as in an electride, count as an atom's unless the density has a maximum there.", "The values leave out spin–orbit coupling.", "The remaining notes are on the crystal's structure and ground state.", "r²SCAN puts the magnetic metals Cr, Fe and Co too low in energy beside many of their compounds, so one that has been made can seem unstable, most of all where that element is among its competing phases.", "r²SCAN can give a metal moments that are too large, or that the real one lacks, and can choose the wrong order."], "structure": {"cell": {"a": 2.947, "c": 14.966}, "sites": [["Ta", "1a", 0, 0, 0], ["V", "2g", 0, 0, 0.2056], ["V", "2g", 0, 0, 0.4019], ["Fe", "1d", 0.5, 0.5, 0.5], ["Fe", "2h", 0.5, 0.5, 0.1132], ["Fe", "2h", 0.5, 0.5, 0.3045]], "relaxed_in": "r²SCAN", "starting_structure": "a calculated one from the Alexandria database"}, "values": {"mean_charges_e": {"Ta": 0.69, "V": 0.81, "Fe": -0.79}, "mean_basin_volumes_Å3": {"Ta": 15.1, "V": 10.7, "Fe": 14.5}}, "ground_state": {"method": "r²SCAN", "program": "our DFT code", "energy_above_hull_meV_per_atom": 87, "magnetic_order": "ferrimagnetic"}, "run_times": {"this_property": ["Our DFT code, r²SCAN single point with Bader charges (10 atoms, 676 k-points, spin-polarised): 92 s on 4 vCPUs (AMD EPYC)."]}}